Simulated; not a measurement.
{"formula": "KNaCo2Cl6", "space_group": "C2/c", "property": "altermagnetism and spin splitting", "method": {"name": "r²SCAN+U+rVV10 (U = 2.3 eV on Co)", "program": "dft", "known_error": "Its classing of a given order agreed with a second analysis for all 137 antiferromagnets in our tests, and r²SCAN overstated the largest splitting by 40% in the one metal that we set against photoemission (Yang et al., arXiv:2405.12575)."}, "notes": ["These values belong to the calculated collinear order, which may well not be the real one, and another order would have others.", "In the calculated order, spins are opposed in all of the Co–Co pairs at 3.84 Å and in none at 4.93 Å. The real crystal's pattern can be another.", "The remaining notes are on the crystal's structure and ground state.", "In our tests on five chlorides and bromides, the gap in r²SCAN with a U was up to 1.5 eV too narrow.", "r²SCAN+U+rVV10 can choose the wrong magnetic order, or give one to a crystal that really has none."], "caution": "The crystal's structure or ground state is in some doubt; see the notes after the results.", "structure": {"cell": {"a": 13.685, "b": 12.978, "c": 6.497, "beta": 108.2}, "sites": [["K", "4e", 0, 0.1011, 0.25], ["Na", "4e", 0, 0.7255, 0.25], ["Co", "8f", 0.2056, 0.4213, 0.1093], ["Cl", "8f", 0.1165, 0.2872, 0.1711], ["Cl", "8f", 0.1234, 0.0983, 0.7333], ["Cl", "8f", 0.1577, 0.4256, 0.7329]], "relaxed_in": "r²SCAN+U+rVV10 (U = 2.3 eV on Co)", "starting_structure": "a calculated one from the Alexandria database"}, "values": {"is_altermagnet": true, "largest_spin_moment_within_a_sphere_μB": 2.57, "wave_type": "d", "mean_splitting_in_the_top_1_eV_of_filled_states_eV": 0.025, "mean_splitting_in_the_bottom_1_eV_of_empty_states_eV": 0.006, "largest_splitting_in_those_filled_states_eV": 0.132, "is_clearly_below_other_sorts_of_order": false, "best_other_order_less_best_altermagnet_meV_per_magnetic_atom": null}, "ground_state": {"method": "r²SCAN+U+rVV10", "program": "dft", "energy_above_hull_meV_per_atom": 82, "magnetic_order": "antiferromagnetic"}, "notes_on_the_results": {"notes": ["It is an altermagnet, of d-wave type. No translation or inversion takes one spin's atoms to the other's, but a twofold rotation does. So the two spins' bands are split, with a sign that changes across two surfaces through Γ. Of the orders that were searched, the best that isn't an altermagnet came out no higher than it. That compares the best order of each sort on the structure and k-points of the search's rougher runs, and so leaves out what each gains by relaxing. An order that alternates from cell to cell is no altermagnet. For each of the 5 distinct ways to double the cell, the one that is most like this order was also run, with no atom moved from this order's own relaxed structure. The lowest of those, which alternates across the (110) planes, lies within 0.5 meV per Co of it, which is too close to rank.", "The splittings leave out spin–orbit coupling, and are between each band and the same band of the other spin at its k-point. A mean splitting is over a mesh of 251 k-points that is skewed to keep off the planes where symmetry allows no splitting. The largest splitting found in the top 1 eV of the filled states is 0.13 eV, between −0.59 and −0.46 eV from the valence top, at the zone-boundary point k = (0.5, 0.5, −0.5). Bands are paired in order of energy, which understates a splitting where they cross. Here k is in the reciprocal axes of the conventional cell.", "The remaining notes are on the crystal's structure and ground state.", "The crystal's relaxation moved far from the starting structure."]}, "run_times": {"this_property": ["r²SCAN+U+rVV10 single point with band energies (20 atoms, 75 k-points, bands at 125 k-points, spin-polarised): 81 s on 16 vCPUs (Intel Xeon).", "r²SCAN+U+rVV10 single point, 6 runs (spin-polarised): from 28 s (20 atoms, 64 k-points) to 69 s (40 atoms, 32 k-points) on 16 vCPUs, summing to 5.5 min.", "Together these used 1.8 vCPU-hours."]}}